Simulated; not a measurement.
{"formula": "BaAgAl2", "space_group": "Cmcm", "property": "electric field gradients and quadrupole couplings", "method": {"name": "r²SCAN", "program": "dft", "known_error": "In our tests on 74 crystals, 83 quadrupole couplings of various elements lay typically 10% from the measured ones, and within 25% four times in five, though small ones can be far off."}, "notes": ["The gradients are for atoms at rest. Vzz is the tensor's principal value of largest size. A coupling is the size of eQVzz/h, for the isotope's tabulated quadrupole moment Q (Stone, IAEA, INDC(NDS)-0833, 2021)."], "caution": "Some of these results are doubtful; see the notes after them.", "values": {"sites": {"Ba": {"Vzz_1e21_V_per_m2": 13.0, "asymmetry": 0.66, "isotope": "137Ba", "quadrupole_coupling_size_MHz": 74.1, "highest_NQR_line_MHz": 39.6}, "Ag": {"Vzz_1e21_V_per_m2": 7.45, "asymmetry": 0.49}, "Al": {"Vzz_1e21_V_per_m2": 1.57, "asymmetry": 0.41, "Vzz_axis": "at 59° to its shortest bond (to Ag)", "isotope": "27Al", "quadrupole_coupling_size_MHz": 5.56, "highest_NQR_line_MHz": 1.62}}}, "structure": {"cell": {"a": 4.383, "b": 12.587, "c": 7.574}, "sites": [["Ba", "4c", 0, 0.0421, 0.25], ["Ag", "4c", 0, 0.7684, 0.25], ["Al", "8f", 0, 0.315, 0.0663]], "relaxed_in": "r²SCAN", "starting_structure": "a calculated one from the Alexandria database"}, "ground_state": {"method": "r²SCAN", "program": "dft", "energy_above_hull_meV_per_atom": 28, "magnetic_order": "none"}, "notes_on_the_results": {"notes": ["By Löwdin's projections, Al's p orbital along the axis of Vzz holds 0.75 electrons, and the two across it 0.81 each on average. These counts move charge from anions to cations, so they compare only between sites with like neighbours, and to about 0.03 electron. In our tests an imbalance of under 0.2 electron followed the gradient poorly.", "At Ba and Ag, a coarser mesh of k-points may change the gradient by up to a quarter, or by 0.04 × 10²¹ V/m² where it is small."]}, "run_times": {"this_property": ["r²SCAN single point with electric field gradients, 2 runs (8 atoms): 10 s (900 k-points) and 16 s (1,920 k-points) on 16 vCPUs (AMD EPYC).", "r²SCAN single point (8 atoms, 432 k-points): 21 s on 4 vCPUs (AMD EPYC).", "Together these used 8.3 vCPU-minutes."]}}